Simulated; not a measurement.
{"formula": "ScV2O6", "space_group": "Cm", "property": "orbital make-up of the electronic states", "method": {"name": "r²SCAN+U (U = 1 eV on V), with Löwdin's projections of the states", "program": "our DFT code", "known_error": "In our tests on eleven compounds of Cr to Ni, VASP's U, which acts on other orbitals than our DFT code's, gave the d states 1 to 9 points more of the valence edge, in one made the lowest empty state another band's, and moved the d states' centre up by up to 0.4 eV and the anion's p down by up to 0.6 in the five where those were compared, while another choice of orbitals often changes a share by 10 to 60% of itself."}, "notes": ["Our DFT code projects the states on free atoms' orbitals, made orthogonal by Löwdin's method, and our own script averages over energy, so counts and shares are approximate.", "A shell's centre is the mean energy of the middle 80% of its filled states, over all its element's atoms, and its marks are the means around their 10% and 90% points. Its count includes its share of the bonds, so a formally empty shell has one too.", "What a shell has below the lowest energy that is counted, as in the 2s bands of N, O and F, is left out, so its count can be short.", "Energies are from the valence-band top, and states are counted down to −12 eV. A shell may have gaps between its marks, so its centre is a mean and needn't be a level. Weight in a distant band can pull a mark far out, and the centre too.", "The U lowers the filled states of the shell that it acts on and raises the empty ones, so these figures depend on its size.", "The shares of the highest filled and the lowest empty state are means over any states that are degenerate with them. Those within 0.3 eV can differ, since a flatter band nearby can outweigh that state.", "The rest of the states lies in shells that aren't named, such as most elements' outer s, or in no orbital, as between the atoms. Most metals' empty p shells aren't projected on, so their neighbours' counts and shares take in part of that weight.", "The d shell of Sc is wide enough to take in part of the neighbours' states, so its weight in the filled states can be too high.", "The remaining notes are on the crystal's structure and ground state.", "r²SCAN+U can choose the wrong magnetic order, or give one to a crystal that really has none.", "A U can give moments to a compound with one d electron that really has none, as it does the metal SrVO₃, and VO₂, whose ions really pair."], "caution": "The crystal's structure or ground state is in some doubt; see the notes after the results.", "structure": {"cell": {"a": 9.473, "b": 3.617, "c": 6.552, "beta": 115.88}, "sites": [["Sc", "2a", 0, 0, 0], ["V", "2a", 0.1463, 0, 0.6026], ["V", "2a", 0.7835, 0, 0.3406], ["O", "2a", 0.2289, 0, 0.3635], ["O", "2a", 0.304, 0, 0.8501], ["O", "2a", 0.6087, 0, 0.0609], ["O", "2a", 0.6545, 0, 0.5391], ["O", "2a", 0.9271, 0, 0.2522], ["O", "2a", 0.9847, 0, 0.6646]], "relaxed_in": "r²SCAN+U (U = 1 eV on V)", "starting_structure": "a calculated one from the Alexandria database"}, "values": {"filled_shells": {"Sc 3d": {"electrons_per_atom": 1.1, "centre_eV": -4.19, "lower_mark_eV": -5.8, "upper_mark_eV": -2.3}, "V 3d": {"electrons_per_atom": 2.9, "centre_eV": -4.53, "lower_mark_eV": -6.3, "upper_mark_eV": -0.8}, "O 2p": {"electrons_per_atom": 4.8, "centre_eV": -3.99, "lower_mark_eV": -6.1, "upper_mark_eV": -2.2}}, "shares_within_0.3_eV_of_the_valence_band_top_percent": {"V 3d": 75, "O 2p": 21, "Sc 3d": 2, "the rest": 2}, "shares_within_0.3_eV_of_the_conduction_band_bottom_percent": {"V 3d": 76, "O 2p": 18, "Sc 3d": 2, "the rest": 3}, "shares_of_the_highest_filled_state_percent": {"V 3d": 73, "O 2p": 24, "Sc 3d": 1, "the rest": 2}, "shares_of_the_lowest_empty_state_percent": {"V 3d": 79, "O 2p": 13, "Sc 3d": 4, "the rest": 4}}, "ground_state": {"method": "r²SCAN+U", "program": "our DFT code", "energy_above_hull_meV_per_atom": 52, "magnetic_order": "antiferromagnetic"}, "notes_on_the_results": {"notes": ["The remaining notes are on the crystal's structure and ground state.", "The electrons with a U may settle in several states, and this is the lowest that a search found in this cell."]}, "run_times": {"this_property": ["Our DFT code, r²SCAN+U single point with density of states (18 atoms, 120 k-points, 1,170-point k-mesh for the density of states, spin-polarised): 2.5 min on 16 vCPUs (AMD EPYC)."]}}